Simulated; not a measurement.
{"formula": "Na3FeF6", "space_group": "P2_1/c", "property": "lattice thermal conductivity", "of": {"temperature_K": 600}, "method": {"name": "the phonons' Boltzmann equation with three-phonon, four-phonon and isotope scattering but none by spins, and wave-like tunnelling between branches, on forces from r²SCAN+U", "program": "The DFT code, phono3py 4.13 and FourPhonon 1.3, with our own scripts for the force constants", "known_error": "In our tests near 300 K, some in PBEsol, crystals that were too anharmonic for this method or had imaginary modes came out at 0.3 to 4 times the measured value."}, "notes": ["The forces are those of the antiferromagnetic state that was calculated, at 0 K. Heat that the spins carry is left out, and so is their scattering of phonons. That scattering would lower the lattice's part, above all where the spins are disordered. In our test at 300 K, MnF₂, MnO and MnTe, and NiO and Fe₂O₃ with a U, came out at 0.7 to 1.4 times their measured conductivities, but Cr₂O₃ at 3.4 times.", "An element's sites are numbered in the order in which the structure lists them.", "Wavevectors q are in the reciprocal axes of the conventional cell.", "The remaining notes are on the crystal's structure and ground state.", "In our tests on five chlorides and bromides, the gap in r²SCAN with a U was up to 1.5 eV too narrow. We have tested no fluoride, whose gap may be several eV too narrow.", "r²SCAN+U can choose the wrong magnetic order, or give one to a crystal that really has none."], "caution": "Some of these results are doubtful; see the notes after them.", "structure": {"cell": {"a": 5.453, "b": 5.727, "c": 9.543, "beta": 124.14}, "sites": [["Na", "2a", 0, 0, 0], ["Na", "4e", 0.2237, 0.0622, 0.7437], ["Fe", "2d", 0.5, 0, 0.5], ["F", "4e", 0.1565, 0.1786, 0.4459], ["F", "4e", 0.2562, 0.7193, 0.4252], ["F", "4e", 0.3945, 0.0589, 0.2717]], "relaxed_in": "r²SCAN+U (U = 2.5 eV on Fe)", "starting_structure": "a measured one from the Crystallography Open Database"}, "values": {"conductivity_W_per_m_K": null}, "ground_state": {"method": "r²SCAN+U", "program": "dft", "energy_above_hull_meV_per_atom": 0, "magnetic_order": "antiferromagnetic", "kind_of_order_is_decided_in_this_method": false}, "notes_on_the_results": {"notes": ["The conductivity isn't settled, since in displacements as large as thermal motion's at 600 K the cubic forces are 34.3% of the harmonic ones, and we trust force constants of the lattice at rest only up to 30%. The fitted force constants give no imaginary phonon.", "Its phonons' widths are on average 31.1% of their frequencies, counting none as over 100%, where we trust this perturbation theory only up to 8%. Without four-phonon scattering, whose calculated rates are unsure once they are so high, the mean width would be 14.5%. The solution itself came to 0.94 W/(m K), as a mean over directions. That and the figures below may be far off, and count as no values. In our tests, crystals that were too anharmonic mostly came out at 0.4 to 0.9 times their measured conductivities, but CuI at 4 times. The force constants were fitted to the forces in 70 randomly displaced supercells, with Born charges found by perturbation theory with PBEsol+U, on the crystal as relaxed in that, with a U of 3.5 eV on Fe.", "By direction, the solution came to 0.93 W/(m K) along a, 0.95 along b and 0.93 along c.", "The heat capacity is 3.23 MJ/(m³ K). In displacements as large as classical thermal motion's, the cubic forces are 34% of the harmonic ones. The strongest bonds set that figure, which says little of a loosely held atom. Over all the modes, most of which carry little heat, the phonons' widths are on average 31.1% of their frequencies, and would be 14.5% without four-phonon scattering. Four-phonon collisions make 41% of the scattering of those that carry the heat.", "Half of the heat is carried by phonons below 52 cm⁻¹, and nine tenths below 416, in a spectrum that reaches 566 and whose widest gap runs from 345 to 378. Half is carried by free paths of over 0.69 nm, in modes that hold 0.60% of the heat capacity. Half is carried by phonons that are faster than 2.3 km/s, and half by those that live longer than 0.29 ps. These medians follow whichever modes still carry the heat, so more scattering can raise them.", "By frequency, in steps of 100 cm⁻¹ from zero, the shares of the heat are 59, 16, 11, 3, 6 and 5%. By branch, counted from the lowest at each wavevector, the first 6 carry 23, 25, 6, 1, 1 and 1%, and the other 54 together 43%.", "These are the 8 modes with the largest shares of the heat on this mesh of 315 wavevectors, each with its number of equivalent wavevectors, its frequency, speed and lifetime, and their joint share: branch 1 at q = (0, 0, 1/5), ×2, 22 cm⁻¹, 2.8 km/s, 4.9 ps, 3.8%; branch 1 at q = (0, 1/7, 0), ×2, 24 cm⁻¹, 2.8 km/s, 4.2 ps, 3.7%; branch 2 at q = (1/9, 1/7, −1/5), ×4, 33 cm⁻¹, 2.7 km/s, 2.6 ps, 3.4%; branch 1 at q = (1/9, 0, −1/5), ×2, 21 cm⁻¹, 2.8 km/s, 4.6 ps, 3.3%; branch 2 at q = (0, 1/7, 1/5), ×4, 37 cm⁻¹, 2.9 km/s, 2.1 ps, 3.1%; branch 2 at q = (1/9, 0, 0), ×2, 24 cm⁻¹, 3.0 km/s, 3.4 ps, 2.9%; branch 3 at q = (0, 0, 1/5), ×2, 43 cm⁻¹, 4.8 km/s, 1.2 ps, 2.8%; branch 2 at q = (0, 0, 1/5), ×2, 25 cm⁻¹, 2.9 km/s, 3.0 ps, 2.5%. The modes nearest Γ also stand for the longer waves that the mesh misses, so their shares, and those of the lowest frequencies, depend on the mesh. The four-phonon rates are sampled at random, so the lifetime and share of a mode that is scattered mostly that way can be far off.", "It would be 24% higher without four-phonon scattering, the same with one isotope of each element, and the same by relaxation times, which treat every collision as resisting the flow. Tunnelling between modes gives 80% of it, or 0.74 W/(m K), which is left out of the shares of the heat above. Our own correction for the longest sound waves, which phono3py's mesh samples poorly, gives 3% of the conductivity. In grains of 100 nm, whose walls scatter every phonon, it is 0.93 W/(m K), or 99% as much. That includes 0.74 W/(m K) of tunnelling, which was calculated again with the walls' scattering added to the modes' widths. Of the heat in those grains, tunnelling aside, half is carried below 58 cm⁻¹ and nine tenths below 422, and the lowest three branches carry 52%. With tunnelling, the conductivity within such a grain is 0.92 W/(m K) along a, 0.94 along b and 0.92 along c. Tunnelling isn't calculated again for the mean values without four-phonon scattering and with one isotope of each element, but is held at 0.74 W/(m K).", "By the fitted force constants, the lowest optical mode at Γ is 61 cm⁻¹, with 61% of its kinetic energy on F (34% on F1 and 24% on F2), 23% on Na (18% on Na2) and 16% on Fe; and the lowest mode of the waves that double the cell, at q = (1/2, 0, 0), is 40 cm⁻¹, with 73% of its kinetic energy on F (48% on F1 and 13% on F2) and 27% on Na (23% on Na2). Under 40 cm⁻¹ the fit can be off by tens of cm⁻¹, and can hide a weak instability. A mode can be low because its atoms are heavy, so these shares needn't show which atom is held most loosely.", "At 600 K its phonons are strongly damped. Heat then also shifts their frequencies, which is left out, and can change the value by a third or more.", "A separate calculation of its harmonic spectrum, by frozen waves, found no imaginary mode at its own wavevectors.", "The remaining notes are on the crystal's structure and ground state.", "The crystal's relaxation began in space group P2_1 with 20 atoms in the primitive cell, and ended within 0.03 Å of the higher symmetry of space group P2_1/c.", "The magnetic order is undecided, since the lowest states are too close to rank with confidence."]}, "run_times": {"this_property": ["Drawing of randomly displaced supercells: 3 s on 4 vCPUs (AMD EPYC).", "r²SCAN+U single point, 74 runs (spin-polarised): from 11 s (80 atoms, 4 k-points) to 44 s (100 atoms, 6 k-points) on 16 vCPUs, summing to 25 min.", "PBEsol+U single point (20 atoms, 36 k-points, spin-polarised): 27 s on 4 vCPUs (AMD EPYC).", "PBEsol+U single point (20 atoms, 150 k-points, spin-polarised): 18 s on 16 vCPUs (AMD EPYC).", "PBEsol+U relaxation (20 atoms, 36 k-points, spin-polarised, 7 steps): 25 s on 16 vCPUs (AMD EPYC).", "PBEsol+U single point with band energies, 2 runs (20 atoms, 150 k-points, spin-polarised): 26 s (bands at 46 k-points) and 34 s (bands at 143 k-points) on 16 vCPUs (AMD EPYC).", "PBEsol+U DFPT permittivity and Born charges with their ground state (20 atoms, 36 k-points, further k-points of its own for the field's response, spin-polarised): 40 s on 16 vCPUs (AMD EPYC).", "phono3py and FourPhonon, phonon Boltzmann transport with three-phonon scattering and randomly sampled four-phonon processes, after a fit of force constants to given forces (20 atoms, 315 three-phonon q-points): 6.9 min on 16 vCPUs (AMD EPYC).", "Together these used 9.1 vCPU-hours."]}}